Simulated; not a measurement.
{"formula": "MgSiS3", "space_group": "P2_1/m", "property": "phonon spectrum", "method": {"name": "harmonic phonons by finite displacements in r²SCAN+rVV10", "program": "The DFT code for the forces and phonopy 4.13 for the interpolation, with our own scripts for the force constants and sums", "known_error": "In our tests of r²SCAN on insulators without moments, the highest optical frequency at Γ, without any longitudinal shift, was typically 1.3% from the measured one (91 crystals) and the entropy at 298 K 1.2% (62), with nine in ten within about 6 and 4%, but one soft polar mode was 30% too low."}, "notes": ["The force constants are from frozen waves at 8 distinct wavevectors, on a superlattice that is at least 7 Å across.", "The LO–TO splitting is from Born charges and ε∞ found by perturbation theory with r²SCAN.", "The optical frequencies at Γ are without the shift of the longitudinal modes.", "The sums over the modes are given whether or not the crystal survives to each temperature, and leave out anharmonicity and thermal expansion.", "An instability between the calculated wavevectors could be missed, as could a weak one to a uniform strain.", "The Debye temperature is that of a Debye spectrum with the same mean frequency, and can lie far from the usual one, which rests on the sound waves.", "The dispersion's lines are in the reciprocal axes of the conventional cell, and run from Γ up to the wave that doubles the primitive cell. A point with * is interpolated, which is least sure for the lowest branches, and can make a real mode imaginary. At ζ = 0 the longitudinal modes have their shift for that direction. On a superlattice under 10 Å across, a low mode with * can be off by half or more, as one was in our test of HfVGe. Here the interpolation may well make the lowest modes too soft.", "Wavevectors q are in the reciprocal axes of the conventional cell.", "The remaining notes are on the crystal's structure and ground state.", "The gap in r²SCAN+rVV10 is typically 20 to 30% too narrow, by our tests."], "caution": "Some of these results are doubtful; see the notes after them.", "structure": {"cell": {"a": 5.985, "b": 3.513, "c": 10.283, "beta": 96.76}, "sites": [["Mg", "2e", 0.0999, 0.25, 0.1653], ["Si", "2e", 0.3228, 0.25, 0.7377], ["S", "2e", 0.1961, 0.25, 0.9208], ["S", "2e", 0.6623, 0.25, 0.7193], ["S", "2e", 0.8382, 0.25, 0.3661]], "relaxed_in": "r²SCAN+rVV10", "starting_structure": "a calculated one from the Alexandria database"}, "values": {"has_imaginary_modes": false, "highest_frequency_cm-1": 657, "optical_frequencies_at_gamma_cm-1": [37, 50, 115, 136, 147, 154, 161, 164, 167, 170, 173, 186, 221, 261, 263, 313, 318, 325, 346, 372, 376, 404, 404, 533, 562, 601, 610], "highest_longitudinal_frequency_at_gamma_cm-1": 657, "frequencies_at_zone_boundary_cm-1": {"q = (0, 0, 1/2)": [20, 22, 32, 42, 43, 108, 141, 145, 154, 154, 165, 166, 171, 177, 184, 238, 263, 263, 313, 318, 327, 346, 372, 375, 403, 407, 563, 564, 602, 613], "q = (1/2, 0, 0)": [50, 71, 77, 80, 84, 111, 111, 116, 141, 143, 169, 187, 193, 197, 208, 221, 261, 273, 312, 314, 340, 345, 369, 373, 406, 415, 533, 561, 615, 654], "q = (1/2, 0, 1/2)": [62, 70, 71, 81, 82, 105, 115, 115, 142, 148, 165, 187, 193, 195, 211, 219, 262, 272, 312, 314, 339, 345, 370, 373, 406, 414, 538, 554, 625, 645], "q = (0, 1/2, 1/2)": [98, 98, 130, 130, 152, 152, 161, 161, 198, 198, 211, 211, 222, 222, 231, 231, 288, 288, 329, 329, 340, 340, 402, 402, 443, 443, 466, 466, 579, 579], "q = (0, 1/2, 0)": [100, 100, 128, 128, 152, 152, 161, 161, 196, 196, 212, 212, 222, 222, 232, 232, 288, 288, 329, 329, 340, 340, 402, 402, 444, 444, 465, 465, 579, 579], "q = (1/2, 1/2, 1/2)": [105, 105, 142, 142, 147, 147, 152, 152, 170, 170, 204, 204, 216, 216, 253, 253, 270, 270, 338, 338, 350, 350, 389, 389, 452, 452, 459, 459, 597, 597], "q = (1/2, 1/2, 0)": [105, 105, 142, 142, 146, 146, 152, 152, 171, 171, 204, 204, 216, 216, 253, 253, 270, 270, 338, 338, 350, 350, 390, 390, 452, 452, 460, 460, 596, 596]}, "dispersion_cm-1": {"(ζ, 0, 0)": {"ζ = 0": [0, 0, 0, 37, 50, 115, 136, 147, 154, 162, 164, 167, 170, 174, 186, 230, 263, 278, 313, 318, 346, 355, 372, 376, 404, 408, 533, 562, 601, 654], "ζ = 1/4*": [28, 45, 58, 64, 74, 117, 124, 125, 133, 146, 172, 178, 184, 195, 198, 222, 266, 277, 313, 316, 337, 354, 371, 374, 404, 413, 533, 562, 608, 654], "ζ = 1/2": [50, 71, 77, 80, 84, 111, 111, 116, 141, 143, 169, 187, 193, 197, 208, 221, 261, 273, 312, 314, 340, 345, 369, 373, 406, 415, 533, 561, 615, 654]}, "(0, ζ, 0)": {"ζ = 0": [0, 0, 0, 37, 50, 115, 136, 147, 157, 161, 165, 167, 170, 173, 186, 221, 261, 263, 318, 325, 326, 346, 376, 404, 404, 465, 533, 562, 601, 610], "ζ = 1/4*": [60, 81, 82, 111, 119, 129, 142, 160, 165, 168, 171, 204, 214, 224, 237, 250, 260, 262, 312, 323, 334, 341, 391, 392, 430, 461, 498, 515, 588, 594], "ζ = 1/2": [100, 100, 128, 128, 152, 152, 161, 161, 196, 196, 212, 212, 222, 222, 232, 232, 288, 288, 329, 329, 340, 340, 402, 402, 444, 444, 465, 465, 579, 579]}, "(0, 0, ζ)": {"ζ = 0": [0, 0, 0, 37, 50, 115, 136, 147, 154, 161, 164, 167, 170, 174, 186, 237, 263, 263, 313, 318, 326, 346, 372, 376, 404, 406, 562, 566, 601, 614], "ζ = 1/4*": [13, 14, 28, 35, 47, 112, 138, 146, 154, 158, 164, 167, 171, 175, 185, 237, 263, 263, 313, 318, 326, 346, 372, 376, 403, 407, 562, 565, 601, 613], "ζ = 1/2": [20, 22, 32, 42, 43, 108, 141, 145, 154, 154, 165, 166, 171, 177, 184, 238, 263, 263, 313, 318, 327, 346, 372, 375, 403, 407, 563, 564, 602, 613]}}, "density_of_states": {"bin_width_cm-1": 40, "percent_of_modes": [1, 5, 9, 12, 13, 10, 9, 3, 11, 6, 4, 5, 2, 2, 4, 3, 0]}, "mean_frequency_cm-1": 273, "mean_frequency_by_element_cm-1": {"Mg": 235, "Si": 381, "S": 250}, "debye_temperature_of_the_mean_frequency_K": 525, "widest_gap_cm-1": 24, "branch_groups": [{"branches": 18, "range_cm-1": [0, 288], "kinetic_energy_percent": {"S": 68, "Mg": 20, "Si": 12}}, {"branches": 4, "range_cm-1": [312, 356], "kinetic_energy_percent": {"Mg": 52, "S": 46}}, {"branches": 6, "range_cm-1": [369, 566], "kinetic_energy_percent": {"S": 54, "Si": 41}}, {"branches": 2, "range_cm-1": [579, 657], "kinetic_energy_percent": {"Si": 64, "S": 35}}], "zero_point_energy_meV_per_atom": 50.9, "vibrational_free_energy_meV_per_atom": {"50 K": 51, "100 K": 48, "200 K": 36, "298 K": 15, "600 K": -89, "1000 K": -284}, "vibrational_entropy_J_per_K_mol_atoms": {"50 K": 1.9, "100 K": 6.8, "200 K": 16.7, "298 K": 24.5, "600 K": 40.4, "1000 K": 52.8}, "isochoric_heat_capacity_J_per_K_mol_atoms": {"50 K": 4.0, "100 K": 10.5, "200 K": 18.0, "298 K": 21.1, "600 K": 23.8, "1000 K": 24.5}, "isochoric_specific_heat_at_298_K_J_per_g_K": 0.71, "mean_on_site_force_constant_N_per_m": {"Mg": 94, "Si": 295, "S": 155}, "rms_displacement_along_one_axis_at_298_K_Å": null, "rms_displacement_along_one_axis_at_0_K_Å": null, "rms_displacement_by_axis_at_298_K_Å": null}, "ground_state": {"method": "r²SCAN+rVV10", "program": "dft", "energy_above_hull_meV_per_atom": 106, "magnetic_order": "none"}, "notes_on_the_results": {"notes": ["No mode is imaginary at the wavevectors that were calculated. Between them the interpolation dips to 11i cm⁻¹ in a few modes, which is probably its own error.", "The zone's boundary is listed only where a wave doubles the cell. The softest mode there has 64% of its kinetic energy on S, 18% on Si and 17% on Mg, and moves the atoms mostly along b.", "The displacements are unsettled and may be far off, and the sums at 50 to 200 K are less sure than the rest, since they rest on the longest waves, which the interpolation makes too soft."]}, "run_times": {"this_property": ["r²SCAN+rVV10 single point (10 atoms, 144 k-points): 10 s on 4 vCPUs (AMD EPYC).", "r²SCAN+rVV10 single point, 82 runs: from 6 s (10 atoms, 144 k-points) to 23 s (20 atoms, 72 k-points) on 16 vCPUs, summing to 18 min.", "r²SCAN DFPT permittivity and Born charges with their ground state (10 atoms, 80 k-points, further k-points of its own for the field's response): 17 s on 16 vCPUs (AMD EPYC).", "phonopy, phonon spectrum and thermal properties from given force constants (10 atoms): 3 s on 4 vCPUs (AMD EPYC).", "phonopy, phonon density of states from given force constants (10 atoms): 2 s on 4 vCPUs (AMD EPYC).", "phonopy, phonon dispersion from given force constants (10 atoms): 1 s on 4 vCPUs (AMD EPYC).", "Together these used 4.8 vCPU-hours."]}}